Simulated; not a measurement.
{"formula": "Tm2Cu2In", "space_group": "P4/mbm", "property": "Bader charges", "method": {"name": "r²SCAN, with Bader's analysis of the density", "program": "our DFT code", "known_error": "In our tests on ten compounds of lanthanides with 4f in the core, our DFT code's charge on the lanthanide was 0.03 to 0.08 e higher than VASP's, and no other element's differed by more."}, "notes": ["A Bader charge is not an oxidation state: in a salt it's usually smaller, and in an alloy it also counts how the atoms share the space.", "Our own script averages the atoms' charges, and gives any maximum of the density on a bond between two like atoms of a non-metal or metalloid to those atoms.", "Electrons between the atoms, as in an electride, count as an atom's unless the density has a maximum there.", "The remaining notes are on the crystal's structure and ground state.", "Tm is calculated as trivalent, with its 4f electrons held in the core, so their moment and levels are left out. Its PAW file is pslibrary's, regenerated with an added f projector that was set by agreement with VASP."], "values": {"mean_charges_e": {"Tm": 1.5, "Cu": -1.14, "In": -0.73}, "mean_basin_volumes_Å3": {"Tm": 16.2, "Cu": 20.1, "In": 27.4}}, "structure": {"cell": {"a": 7.397, "c": 3.656}, "sites": [["Tm", "4g", 0.1709, 0.6709, 0], ["Cu", "4h", 0.3791, 0.8791, 0.5], ["In", "2b", 0, 0, 0.5]], "relaxed_in": "r²SCAN", "starting_structure": "a calculated one from the Materials Project"}, "ground_state": {"method": "r²SCAN", "program": "our DFT code", "energy_above_hull_meV_per_atom": 0, "magnetic_order_without_4f_moments": "none"}, "run_times": {"this_property": ["Our DFT code, r²SCAN single point with Bader charges (10 atoms, 448 k-points): 30 s on 4 vCPUs (AMD EPYC)."]}}